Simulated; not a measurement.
{"formula": "PdSe2Br6", "space_group": "P-1", "property": "refractive index and optical absorption", "method": {"name": "r²SCAN+rVV10 by independent particles, moved to HSE06's gap, without excitons, local fields, phonons or spin–orbit coupling", "program": "dft", "known_error": "In our tests on three crystals of molecules or rare-gas atoms the refractive index was 6 to 9% too high, partly because their relaxed cells are denser than the measured ones."}, "notes": ["The onsets rest on HSE06's gap, which is too narrow in such crystals, and leave out excitons, which lower a real edge and so take back much of that error, or reverse it. In our two tests, that gap lay 0.3 and 0.4 eV above the measured edge of absorption.", "Coordinates of k are in the reciprocal axes of the conventional cell."], "caution": "The crystal's structure or ground state is in some doubt; see the notes after the results.", "structure": {"cell": {"a": 4.415, "b": 7.297, "c": 8.862, "alpha": 105.31, "beta": 98.14, "gamma": 93.31}, "sites": [["Pd", "1a", 0, 0, 0], ["Se", "2i", 0.339, 0.2281, 0.2129], ["Br", "2i", 0.0838, 0.5031, 0.2107], ["Br", "2i", 0.249, 0.191, 0.4569], ["Br", "2i", 0.3176, 0.146, 0.8478]], "relaxed_in": "r²SCAN+rVV10", "starting_structure": "a calculated one from the Materials Project"}, "values": {"refractive_index_at_long_wavelengths": 2.43, "electronic_permittivity": 5.88, "refractive_index_at_589_nm": 2.75, "refractive_index_at_589_nm_by_polarisation": {"at 20° from a": 2.35, "nearly perpendicular to the ab plane": 2.81, "at 17° from b": 3.05}, "birefringence_at_long_wavelengths": 0.517, "birefringence_at_589_nm": 0.693, "abbe_number": null, "onset_of_direct_absorption_at_1_per_μm_eV": 2.41, "onset_above_band_gap_eV": 0.16, "onset_of_direct_absorption_at_10_per_μm_eV": 2.62, "direct_absorption_at_589_nm_per_μm": 0, "efficiency_of_an_ideal_solar_cell_0.5_μm_thick_by_direct_absorption_percent": 13.4}, "ground_state": {"method": "r²SCAN+rVV10", "program": "dft", "energy_above_hull_meV_per_atom": 4, "magnetic_order": "none"}, "notes_on_the_results": {"notes": ["Every transition is moved up by 0.92 eV, which makes the least direct gap 2.35 eV, as in HSE06. The band gap in HSE06 is 2.25 eV, and without phonons nothing is absorbed between the two.", "The transition across r²SCAN+rVV10's least direct gap, at a point near k = (−0.01, 0.28, 0.01), is weak: its Kane energy 2|p|²/m is 0.08 eV, as a mean over polarisations. The first transition at that point whose mean Kane energy is 1 eV or more lies 2.02 eV higher.", "Some polarisation reaches 1 per μm at 2.35 eV, and at 2.59 eV all of them do, a spread of 0.24 eV. The first polarisation lies at 37° from b and the last at 38° from c, 68° apart.", "Up to 9 eV, the mean ε₂, smoothed by 0.1 eV, has peaks of 5.5 at 3.0 eV, 7.0 at 3.9 eV and 4.4 at 8.7 eV.", "The mean index rises by 0.5791 from 656 to 486 nm, for an Abbe number of 3.0, which doesn't count, since the crystal absorbs at or near those wavelengths.", "Sunlight (AM1.5G) offers 9.7 mA/cm² above the band gap of 2.25 eV, of which a film 500 nm thick on a mirror, with no reflection at its front, absorbs 7.5 by direct transitions. With only the radiative loss of a perfect absorber with that gap, a film's efficiency would be 13.4%.", "The remaining notes are on the crystal's structure and ground state.", "In our tests on crystals of molecules, so narrow a gap in r²SCAN+rVV10 was typically 25 to 40% narrower than HSE06's."]}, "run_times": {"this_property": ["HSE06 single point with band energies (9 atoms, 63 k-points, bands at 11 k-points): 23 s on 16 vCPUs (AMD EPYC).", "r²SCAN+rVV10 single point with independent-particle optics (9 atoms, 72 k-points, 36-point k-mesh for the optics, 99 bands, k·p interpolation between the k-points): 62 s on 4 vCPUs (AMD EPYC).", "r²SCAN+rVV10 single point with independent-particle optics (9 atoms, 72 k-points, 1 k-point for the optics, 20 empty bands): 29 s on 4 vCPUs (AMD EPYC).", "Together these used 12 vCPU-minutes."]}}